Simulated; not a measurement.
{"material": "amorphous Al₅₇Si₃₃Y₁₀ oxide", "nominal_atomic_percent": {"Al": 21.39, "O": 62.48, "Si": 12.38, "Y": 3.75}, "how_its_cells_were_made": "The learned potential PET-MAD-S 1.6 cooled 6 melts of about 100 atoms (starting temperature 3800 to 4200 K) at 84 to 92 K/ps, with its pressure corrected to DFT's, to 45% of their starting temperature, and then to 300 K in a few ps. VASP, in r²SCAN+rVV10 without spin, then relaxed each glass's atoms and volume at 0 K. Springs kept the hot anions from pairing. So fast a quench leaves more disorder than a real glass has, and the composition may really crystallise or unmix.", "cell": "Number 1 of 6. One cell's values scatter about the glass's.", "atoms_in_the_cell": {"Al": 22, "O": 63, "Si": 12, "Y": 4}, "structure": {"method": "A learned potential's quench, last relaxed in r²SCAN+rVV10 by our DFT code.", "cubic_cell_side_angstrom": 10.686, "positions_angstrom": {"Al": [[8.42, 2.55, 4.11], [1.82, 6.84, 0.66], [2.43, 3.47, 8.03], [1.91, 9.41, 4.79], [2.65, 9.41, 0.0], [9.77, 2.08, 1.45], [8.45, 5.66, 3.52], [3.13, 3.83, 5.02], [9.42, 8.55, 4.45], [4.08, 8.45, 2.63], [1.75, 3.99, 2.07], [5.6, 3.09, 9.16], [2.32, 6.41, 3.85], [1.56, 6.43, 6.54], [6.19, 0.68, 7.2], [10.4, 8.25, 9.46], [7.81, 7.55, 9.67], [9.4, 10.22, 7.11], [9.29, 6.94, 6.86], [8.53, 10.16, 0.45], [1.06, 1.92, 6.05], [6.84, 7.51, 5.3]], "O": [[0.0, 0.81, 6.94], [6.64, 6.29, 3.95], [0.1, 3.24, 5.4], [4.57, 1.92, 3.55], [5.25, 10.64, 8.46], [3.17, 9.7, 3.56], [2.27, 3.28, 3.58], [3.09, 6.14, 10.29], [5.3, 0.34, 5.7], [7.71, 6.45, 6.37], [2.28, 9.9, 6.39], [2.08, 10.13, 9.02], [4.91, 6.28, 8.19], [0.28, 1.16, 2.41], [1.83, 5.74, 2.28], [9.2, 7.17, 8.59], [7.61, 8.88, 4.39], [2.77, 2.91, 1.13], [6.89, 10.45, 10.62], [6.3, 8.37, 8.97], [5.79, 8.7, 2.5], [2.59, 0.46, 0.67], [9.56, 0.94, 0.14], [10.06, 9.81, 8.69], [5.44, 4.55, 2.37], [2.25, 5.34, 5.23], [2.82, 8.16, 1.47], [0.29, 6.01, 0.18], [4.78, 4.59, 4.93], [2.42, 5.35, 7.8], [9.46, 6.89, 4.15], [0.64, 3.29, 7.86], [4.76, 1.93, 10.48], [5.95, 2.38, 7.59], [6.67, 3.46, 10.64], [8.37, 4.24, 4.48], [4.02, 3.99, 8.92], [8.93, 8.55, 10.59], [8.3, 2.44, 2.32], [0.1, 9.57, 3.94], [1.7, 7.65, 4.95], [4.43, 9.39, 10.63], [8.92, 5.4, 1.9], [6.81, 2.33, 4.83], [1.35, 0.82, 4.63], [9.55, 8.64, 6.22], [2.7, 2.74, 6.37], [7.81, 0.1, 7.13], [9.27, 1.05, 4.49], [1.15, 8.34, 10.49], [3.7, 8.42, 8.09], [9.07, 4.31, 10.19], [8.82, 3.69, 7.17], [6.74, 4.53, 8.56], [4.08, 6.75, 3.48], [7.23, 6.19, 10.5], [1.23, 7.83, 7.69], [5.55, 8.05, 6.28], [10.58, 5.67, 6.65], [6.45, 0.4, 3.21], [2.31, 2.15, 9.29], [0.09, 3.61, 1.33], [8.4, 9.8, 2.17]], "Si": [[5.22, 5.5, 3.62], [10.61, 0.52, 3.84], [2.28, 9.12, 7.77], [5.15, 7.83, 7.81], [3.16, 1.85, 10.63], [7.03, 9.59, 2.98], [10.29, 4.0, 6.75], [9.91, 4.97, 0.73], [5.71, 1.19, 4.46], [7.49, 4.7, 9.96], [3.63, 5.61, 8.91], [5.67, 9.86, 9.76]], "Y": [[6.92, 4.14, 6.41], [2.69, 1.17, 2.84], [6.06, 2.59, 1.79], [0.36, 1.02, 9.07]]}}, "density": {"method": "The volume that VASP's r²SCAN+rVV10 gave after the learned potential's quench.", "known_error": "It was 4% from the measured density (root mean square) in 45 oxide glasses and dense films.", "g_per_cm3": 3.12}, "thermal_conductivity": {"method": "Calculated by the harmonic theory of Allen and Feldman, in r²SCAN+rVV10 without spin, by our plane-wave PAW DFT code. That relaxed the cell's atoms again at its volume, to 0.003 eV/Å, and found its force constants by perturbation theory, at 500 eV and Γ. They were interpolated to 4×4×4 wavevectors, with the long-ranged forces of the Born charges. A mode's diffusivity sums its couplings to the others by the heat flux, and we gave that sum's delta function a Gaussian's standard deviation of 1.4 meV, which is four spacings of the lower half of the modes. The modes have Bose–Einstein statistics, and the structure is frozen at every temperature. Anharmonicity, the long free paths of sound waves, any electrons' heat and a film's interfaces are left out.", "known_error": "It usually reads low, and it failed its check on films. For about 55 bulk oxide glasses at room temperature, it gave a median 0.8 of the measured value, and 0.65 to 1.1 for eight in ten. About a quarter of those were measured as diffusivities, which we multiplied by our own heat capacities. For 19 oxide and nitride films the median was 0.8 too, but that range was 0.5 to 1.6, and it predicted the changes between one laboratory's films no better than assuming none. In–Zn and In–Ga–Zn oxides read 0.45 to 0.75, and no oxide of Hf or Zr could be checked. Other temperatures are nearly unchecked, and the cold values can be much lower still, as Si₃N₄'s was at 100 K.", "at_300_k_w_per_m_k": 1.09, "along_x_y_and_z_at_300_k_w_per_m_k": [1.11, 1.15, 1.01], "by_temperature_w_per_m_k": {"100 K": 0.481, "150 K": 0.709, "200 K": 0.877, "250 K": 1.0, "300 K": 1.09, "400 K": 1.21, "500 K": 1.28, "600 K": 1.32}}, "dielectric_response": {"method": "Perturbation theory in r²SCAN+rVV10 by our DFT code, on a shifted 2×2×2 mesh, with the ions' part from the harmonic modes at Γ. One soft mode can dominate that part in a cell.", "known_error": "These weren't themselves checked against measurements. In 356 oxide cells both constants were a median 2% above those of a method in VASP, whose static constant erred by about 25% against measured oxides. That one was 1.6 to 1.8 times too high for five of nine films with much La or Zr, and only 0.4 to 0.6 of the four highest measured constants, those of Nb₂O₅, SrTa₂O₆, LaLuO₃ and a bismuth borate.", "electronic_dielectric_constant": 2.73, "static_dielectric_constant": 7.78, "mean_born_charges_e": {"Al": 2.77, "O": -1.79, "Si": 3.15, "Y": 3.58}}, "run_times": ["r²SCAN+rVV10 relaxation, perturbation theory with a field and Allen–Feldman sums in our DFT code (101 atoms): 484 s on 16 vCPUs (AMD EPYC)."]}